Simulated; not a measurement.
{"material": "amorphous SiO₂/largely crystalline HfO₂ with an oxide layer of 75% Al and 25% Te", "family": "dipole layers between amorphous silica and largely crystalline hafnia", "design": {"dopant": "Al", "codopant": "Te", "share": 25}, "added_cations_1e14_per_cm2": {"Al": 5.44, "Te": 1.81}, "method": "Learned potentials made this structure. NEP89 quenched the two films, and PET-MAD relaxed them, and then, with every mass set to 25 u, melted the middle of the stack at 5000 K, held it at 3200 K for 4.5 ps, cooled it to 1400 K in 9 ps and then to 100 K, and relaxed it. r²SCAN at 500 eV (PAW, Γ point, dipole correction) then relaxed it for up to 12 steps, towards 0.12 eV/Å. Atoms tagged 0 stayed where the potentials put them, and those tagged 2 moved as one body. The undoped stacks' and crystalline oxides' values were calculated beforehand in the DFT code, with the same PAW files. A threshold shift is the vacuum step of a blank, which is the same stack with a layer of HfO₂, less this stack's.", "check_against_measurements": "This method missed its check: for six elements, differences between mean shifts were 0.32 V off, where 0.25 was allowed and predicting no change gives 0.44. That supports a large change's direction, and not its size. The other quantities are unchecked. Measured with Al alone, in other stacks: +40 mV for each 10¹⁴/cm² (Suarez-Segovia et al., IEEE Electron Device Letters), and +0.12 V for 0.56 nm of its oxide (Zheng et al., IEEE Transactions on Electron Devices, 2022). No measured shift was compared for Te.", "limits": "There is no silicon channel, gate metal or fixed charge, and the layer was put at the interface by hand. The potentials have no explicit long-range electrostatics. PET-MAD's energies favour large dipoles more than r²SCAN's do, so it probably exaggerates differences between layers. The slab's free faces can set its gap. The melt's height is fixed by an assumed volume for each oxide, which the added thickness mostly repeats.", "note": "This is one small glass. Its step scatters from glass to glass by 0.6 to 1.2 V, depending on the layer, so only the mean of many is a prediction. A state's shares are as the DFT code divides it among the atoms, and another division would give other shares.", "zero_of_the_shifts": "The blank only adds HfO₂ to HfO₂, which should shift nothing, yet its vacuum step lies 0.26 ± 0.05 V from that of the stack with no layer, for an unknown cause. So the zero of these shifts is unsure by about that much, and those from the blank were mostly more negative than the measured ones. This layer's mean shift is negative from the blank and positive from the stack with no layer, so the calculation doesn't show which way it moves a threshold.", "threshold_shift_of_all_cells_V": {"mean": -0.056, "standard_error": 0.079, "cells": 127, "mean_from_the_stack_with_no_layer": 0.21}, "r2SCAN": {"vacuum_step_hafnia_less_silica_eV": -0.208, "slab_gap_eV": 3.981, "highest_filled_state_shares": {"O": 0.95, "Si": 0.0, "Hf": 0.04, "Al": 0.02, "Te": 0.0}, "lowest_empty_state_shares": {"O": 0.44, "Si": 0.05, "Hf": 0.01, "Al": 0.02, "Te": 0.47}, "threshold_shift_V": -1.469, "largest_force_left_eV_per_angstrom": 0.072, "dopants": {"Al": {"effective_coordination_number": 3.91, "oxygen_bond_angstrom": 1.773, "share_of_its_oxygens_on_Si": 0.26, "share_of_its_oxygens_on_Hf": 0.53}, "Te": {"effective_coordination_number": 2.99, "oxygen_bond_angstrom": 1.874, "share_of_its_oxygens_on_Si": 0.5, "share_of_its_oxygens_on_Hf": 0.0}}, "Si_O_Si_bridges": 42, "oxygens_on_one_Si": 12, "O_O_bonds": 0}, "structure_from_the_learned_potentials": {"cell_angstrom": [10.5, 10.5, 29.0], "elements": "O O O O Si O O Si Si Si O O Si O O O O Si Si O O O O O Si Si O Si O O O O O Si Si Si O Si Si Si Si O O O O O O Si O O O O O O O O O O Si Si Si O O Si O O Si O O O Si O O O Hf O O Hf O O O Hf O O Hf O Hf Hf O O O O Hf Hf Hf O O O Hf Hf O O O O O O O Hf Hf Hf Hf O O Hf Hf O O O O Hf O O Hf Hf O Hf O Hf O O O Hf O O O O O O Hf O O O O O Al O O O O O O O O Al O Al Te O Al O O O Al Al Te", "tags": "010010111110011101101110100110101000000001110010011010100001000001101110212112121222212221121112211222222211111112221111121121121212121222221211111111111111111111111", "positions_angstrom": [[6.782, 2.084, 7.512], [9.539, 6.706, 10.413], [2.41, 1.189, 8.309], [6.141, 0.869, 5.272], [0.141, 6.023, 14.652], [6.708, 7.78, 6.54], [5.782, 7.501, 11.945], [10.498, 0.209, 11.446], [0.111, 5.646, 9.795], [6.824, 8.767, 11.943], [3.412, 3.862, 12.775], [4.824, 8.987, 5.393], [7.979, 6.825, 6.958], [5.172, 2.169, 11.992], [4.578, 6.196, 9.902], [2.626, 8.023, 12.364], [10.348, 5.186, 8.194], [2.474, 0.429, 9.769], [8.194, 7.314, 9.829], [9.706, 1.882, 7.914], [1.394, 0.93, 10.846], [7.901, 8.726, 13.113], [7.095, 6.157, 10.077], [5.014, 4.557, 7.709], [5.31, 0.822, 11.123], [10.426, 5.354, 6.578], [1.465, 5.712, 6.126], [3.1, 3.255, 14.263], [2.121, 9.29, 9.435], [2.702, 5.34, 8.404], [1.431, 6.447, 10.319], [10.083, 3.88, 6.022], [6.466, 4.13, 15.489], [9.359, 0.531, 8.749], [7.016, 2.098, 5.899], [4.957, 0.007, 6.0], [5.346, 5.989, 5.45], [6.513, 0.741, 8.369], [1.21, 9.049, 8.032], [5.143, 7.518, 6.06], [9.977, 2.309, 6.368], [7.655, 8.661, 10.541], [0.228, 9.127, 11.377], [2.63, 4.411, 15.264], [9.336, 6.486, 6.083], [7.905, 10.429, 8.387], [3.886, 0.385, 10.492], [2.366, 6.455, 7.277], [0.948, 1.643, 6.033], [5.936, 10.121, 11.982], [6.208, 1.202, 9.857], [7.331, 5.355, 7.148], [6.85, 7.31, 14.998], [8.602, 1.874, 5.559], [4.023, 3.681, 10.117], [1.222, 7.476, 7.822], [6.362, 3.542, 5.499], [3.753, 7.246, 6.923], [2.174, 0.802, 6.713], [5.776, 6.192, 10.997], [5.979, 4.816, 6.429], [10.334, 9.829, 8.308], [5.356, 10.391, 7.598], [4.13, 4.898, 9.025], [1.809, 9.721, 6.685], [0.74, 5.208, 13.351], [4.573, 3.635, 11.672], [3.577, 0.885, 5.892], [9.419, 0.758, 10.34], [5.658, 4.821, 11.851], [8.249, 7.928, 14.498], [8.545, 7.534, 8.278], [7.676, 5.607, 21.901], [10.352, 4.28, 10.666], [2.424, 6.726, 22.198], [10.1, 7.604, 18.881], [7.459, 1.607, 14.337], [9.426, 1.474, 22.199], [9.487, 2.195, 19.842], [7.674, 8.133, 21.709], [9.276, 4.746, 19.918], [4.174, 4.142, 23.298], [4.166, 2.885, 21.715], [5.925, 8.098, 23.661], [2.424, 1.477, 22.199], [8.244, 10.341, 17.735], [5.926, 6.724, 22.193], [4.174, 9.391, 23.296], [2.427, 5.292, 23.728], [3.057, 8.97, 19.192], [10.099, 0.77, 12.883], [0.671, 8.132, 21.712], [4.322, 5.667, 19.116], [1.65, 7.4, 18.682], [4.051, 2.568, 19.532], [5.928, 5.29, 23.722], [0.673, 2.883, 21.717], [5.831, 9.503, 19.319], [6.383, 0.542, 18.322], [5.926, 1.475, 22.198], [9.425, 2.847, 23.67], [2.422, 8.099, 23.667], [5.925, 0.039, 23.724], [2.426, 0.041, 23.726], [4.174, 0.36, 21.906], [7.674, 2.882, 21.714], [7.708, 4.822, 17.962], [6.74, 5.842, 16.379], [7.537, 3.506, 19.607], [9.535, 1.592, 17.759], [2.181, 0.056, 18.356], [2.818, 6.236, 17.538], [5.246, 6.209, 17.468], [0.674, 9.388, 23.297], [7.675, 9.387, 23.295], [9.426, 0.037, 23.726], [10.119, 1.321, 15.624], [4.161, 0.891, 18.281], [5.504, 6.944, 20.064], [9.595, 8.917, 17.309], [1.241, 7.235, 14.801], [7.676, 0.358, 21.908], [0.548, 3.667, 19.822], [2.037, 4.446, 17.16], [9.424, 8.096, 23.664], [9.426, 5.811, 18.063], [4.353, 2.395, 14.868], [7.676, 4.141, 23.294], [2.684, 4.102, 19.557], [9.424, 5.29, 23.724], [6.029, 1.727, 20.005], [0.676, 4.139, 23.301], [2.318, 1.47, 19.99], [5.924, 2.85, 23.666], [1.66, 9.9, 14.2], [0.676, 0.356, 21.906], [0.677, 5.605, 21.908], [2.424, 2.849, 23.671], [9.427, 6.724, 22.195], [4.166, 8.135, 21.712], [3.691, 3.232, 17.49], [4.174, 5.609, 21.907], [8.378, 7.201, 17.123], [2.439, 0.873, 16.443], [6.247, 2.437, 15.189], [5.762, 1.247, 16.474], [1.281, 8.838, 17.258], [2.76, 6.677, 20.154], [9.42, 3.283, 13.366], [9.217, 6.614, 14.21], [9.165, 8.943, 15.372], [7.656, 2.279, 18.044], [0.572, 3.01, 17.858], [4.048, 1.71, 16.599], [1.849, 2.234, 14.093], [9.122, 1.642, 14.079], [0.465, 3.582, 12.379], [0.819, 5.409, 18.67], [4.62, 8.512, 19.995], [0.163, 0.141, 18.422], [5.536, 4.131, 19.578], [0.074, 5.363, 16.165], [1.501, 8.025, 11.016], [1.284, 0.89, 15.068], [2.636, 8.336, 14.208]]}, "structure_after_r2SCAN": {"cell_angstrom": [10.5, 10.5, 29.0], "elements": "O O O O Si O O Si Si Si O O Si O O O O Si Si O O O O O Si Si O Si O O O O O Si Si Si O Si Si Si Si O O O O O O Si O O O O O O O O O O Si Si Si O O Si O O Si O O O Si O O O Hf O O Hf O O O Hf O O Hf O Hf Hf O O O O Hf Hf Hf O O O Hf Hf O O O O O O O Hf Hf Hf Hf O O Hf Hf O O O O Hf O O Hf Hf O Hf O Hf O O O Hf O O O O O O Hf O O O O O Al O O O O O O O O Al O Al Te O Al O O O Al Al Te", "tags": "010010111110011101101110100110101000000001110010011010100001000001101110212112121222212221121112211222222211111112221111121121121212121222221211111111111111111111111", "positions_angstrom": [[6.782, 2.084, 7.512], [9.573, 6.772, 10.404], [2.41, 1.189, 8.309], [6.141, 0.869, 5.272], [0.143, 6.072, 14.545], [6.708, 7.78, 6.54], [5.838, 7.446, 11.946], [10.522, 0.205, 11.43], [0.105, 5.663, 9.796], [6.825, 8.755, 11.914], [3.416, 3.934, 12.673], [4.824, 8.987, 5.393], [7.979, 6.825, 6.958], [5.132, 2.14, 11.974], [4.62, 6.179, 9.895], [2.682, 8.058, 12.332], [10.348, 5.186, 8.194], [2.484, 0.41, 9.757], [8.202, 7.324, 9.827], [9.706, 1.882, 7.914], [1.407, 0.927, 10.82], [7.964, 8.772, 13.018], [7.147, 6.127, 10.061], [5.014, 4.557, 7.709], [5.302, 0.792, 11.116], [10.426, 5.354, 6.578], [1.465, 5.712, 6.126], [3.144, 3.35, 14.175], [2.135, 9.282, 9.411], [2.702, 5.34, 8.404], [1.446, 6.429, 10.316], [10.083, 3.88, 6.022], [6.58, 4.181, 15.302], [9.359, 0.531, 8.749], [7.016, 2.098, 5.899], [4.957, 0.007, 6.0], [5.346, 5.989, 5.45], [6.513, 0.741, 8.369], [1.21, 9.049, 8.032], [5.143, 7.518, 6.06], [9.977, 2.309, 6.368], [7.606, 8.668, 10.483], [0.25, 9.126, 11.356], [2.708, 4.539, 15.142], [9.336, 6.486, 6.083], [7.905, 10.429, 8.387], [3.894, 0.34, 10.473], [2.366, 6.455, 7.277], [0.948, 1.643, 6.033], [5.903, 10.083, 11.972], [6.204, 1.187, 9.858], [7.331, 5.355, 7.148], [6.868, 7.454, 14.923], [8.602, 1.874, 5.559], [4.03, 3.653, 10.072], [1.222, 7.476, 7.822], [6.362, 3.542, 5.499], [3.753, 7.246, 6.923], [2.174, 0.802, 6.713], [5.831, 6.152, 10.983], [5.979, 4.816, 6.429], [10.334, 9.829, 8.308], [5.356, 10.391, 7.598], [4.13, 4.898, 9.025], [1.809, 9.721, 6.685], [0.741, 5.257, 13.247], [4.59, 3.617, 11.618], [3.577, 0.885, 5.892], [9.428, 0.756, 10.337], [5.725, 4.753, 11.787], [8.296, 8.007, 14.428], [8.545, 7.534, 8.278], [7.802, 5.684, 21.743], [10.293, 4.308, 10.649], [2.55, 6.803, 22.04], [10.186, 7.664, 18.742], [7.481, 1.612, 14.166], [9.552, 1.551, 22.041], [9.614, 2.235, 19.715], [7.8, 8.21, 21.551], [9.374, 4.786, 19.768], [4.3, 4.219, 23.14], [4.292, 2.963, 21.557], [6.051, 8.176, 23.503], [2.55, 1.554, 22.041], [8.349, 10.398, 17.622], [6.053, 6.802, 22.035], [4.3, 9.468, 23.138], [2.553, 5.369, 23.57], [3.163, 9.048, 19.04], [10.168, 0.798, 12.859], [0.798, 8.209, 21.554], [4.438, 5.742, 18.967], [1.744, 7.472, 18.553], [4.162, 2.639, 19.384], [6.054, 5.368, 23.563], [0.799, 2.96, 21.559], [5.926, 9.587, 19.177], [6.486, 0.607, 18.165], [6.052, 1.552, 22.04], [9.552, 2.924, 23.511], [2.548, 8.176, 23.509], [6.051, 0.116, 23.566], [2.552, 0.118, 23.567], [4.3, 0.437, 21.748], [7.8, 2.96, 21.556], [7.793, 4.893, 17.816], [6.844, 5.887, 16.214], [7.626, 3.578, 19.456], [9.64, 1.647, 17.674], [2.291, 0.128, 18.223], [2.913, 6.314, 17.409], [5.348, 6.221, 17.294], [0.801, 9.465, 23.138], [7.802, 9.464, 23.136], [9.552, 0.114, 23.568], [10.18, 1.381, 15.532], [4.259, 0.962, 18.135], [5.623, 7.024, 19.894], [9.704, 8.981, 17.184], [1.169, 7.349, 14.644], [7.802, 0.435, 21.749], [0.664, 3.737, 19.683], [2.131, 4.518, 17.045], [9.55, 8.173, 23.506], [9.517, 5.865, 17.922], [4.407, 2.487, 14.744], [7.803, 4.218, 23.136], [2.795, 4.183, 19.408], [9.55, 5.367, 23.565], [6.14, 1.8, 19.846], [0.802, 4.216, 23.142], [2.426, 1.549, 19.835], [6.05, 2.927, 23.508], [1.757, 9.984, 14.078], [0.802, 0.433, 21.748], [0.803, 5.682, 21.749], [2.55, 2.927, 23.513], [9.553, 6.801, 22.036], [4.292, 8.212, 21.554], [3.778, 3.297, 17.346], [4.3, 5.686, 21.748], [8.512, 7.236, 16.929], [2.52, 0.944, 16.304], [6.312, 2.495, 15.029], [5.845, 1.329, 16.326], [1.382, 8.89, 17.095], [2.89, 6.771, 20.002], [9.449, 3.306, 13.294], [9.198, 6.642, 14.133], [9.239, 9.039, 15.248], [7.766, 2.347, 17.898], [0.681, 3.07, 17.722], [4.13, 1.776, 16.464], [1.877, 2.344, 14.027], [9.152, 1.666, 14.014], [0.483, 3.616, 12.324], [0.916, 5.484, 18.539], [4.724, 8.583, 19.84], [0.274, 0.18, 18.29], [5.638, 4.201, 19.438], [0.138, 5.388, 16.038], [1.505, 7.998, 11.04], [1.336, 0.959, 14.959], [2.647, 8.376, 14.175]]}, "run_times": ["melt and quench of 2 cells with the learned potential PET-MAD, 64 runs (165 atoms): 1,908 to 4,987 s each on 4 vCPUs (AMD EPYC, Intel Xeon).", "r²SCAN relaxation, 128 runs (165 atoms): 108 to 736 s each on 16 vCPUs (AMD EPYC, Intel Xeon).", "HSE06 single point, 4 runs (165 atoms): 373 to 729 s each on 16 vCPUs (AMD EPYC, Intel Xeon)."]}